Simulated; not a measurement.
{"title": "A matched pair for the selective deposition of Co: CCTBA, with aniline as the inhibitor, on Cu(111) and on SiOCH", "precursor": "CCTBA [dicobalt hexacarbonyl tert-butylacetylene]", "inhibitor": "aniline", "co-reactant": "H₂ [hydrogen]", "series": ["Selective deposition: each precursor, after aniline, on two surfaces. The first is bare Cu(111), and the second is methylated amorphous SiO₂ (a model of SiOCH), with 2.8 Si–CH₃ and 1.4 OH per nm²"], "method": "Plane-wave PAW DFT, on periodic slabs. Learned potentials quenched any glass and proposed the poses and paths, and r²SCAN+rVV10 refined the lowest, so it gives the structures, bond lengths and charges. The other functionals' energies are single points on those structures, with hybrids only where the slab has a gap. A lower pose or path may exist, and only a few sorts of first reaction were searched. On a layer those were up to three sorts at what is left of the surface, and one attack on the inhibitor.", "known_errors": "Such calculations failed our test of whether they predict a measured selectivity. A kinetic rule, which we fixed beforehand, turned their energies into a call of growth on one surface, on the other, or with no selectivity. It was right for 22 of 50 published cases (44%), where always saying “no selectivity” is right for 25. Of the 25 selective cases it got 6 and had 3 backwards, and it called 9 of the other 25 selective. Where all the functionals agreed it was right for 19 of 38. On 24 further cases it got 11, as does that same guess. This tests the slabs, the energies and that rule together, and says nothing of any one energy's accuracy. The simpler comparisons of rates that are given here weren't tested themselves, and neither they nor the methods' agreement should be read as a forecast of whether or where a film grows. Each surface is one small, ideal patch, which is taken to stay as it is. A rate is that of the most reactive site that was found, however scarce, so a face with few such sites can seem as reactive as one with many. Steps, grain boundaries, dirt, later reactions, the precursor's decomposition in the gas and the growth of nuclei are left out, so a ratio of first steps' rates isn't a film's selectivity. This method's transition states missed our check against measurements: r²SCAN+rVV10 put 18 of 19, mostly of small molecules on silicon and metals, lower against the gas than experiments do, and was off by 0.38 eV on average (76% of their mean size, or 3.7 decades in a rate at 250 °C), and rev-vdW-DF2 by 0.30 eV (59%). A second check judged r²SCAN+rVV10's mean errors by pass marks that we fixed beforehand. Its measurements are mostly of small molecules, and its desorptions mostly of weakly bound ones, near 200 K. The 55 free-energy barriers to desorption from metals were 22% off, mostly too high, which passes, but is no better than guessing one value for all (rev-vdW-DF2 was 30% off, mostly too low, and misses). Without Au and Ag r²SCAN+rVV10's error is 32%, which would miss. The 31 on bare oxides and graphite were 18% off, which passes (rev-vdW-DF2 was 29% off, and misses). The 20 prefactors of desorption were 1.5 decades off, mostly too high, which only just passes, but is no better than guessing one value for all. The 16 free-energy barriers to a first reaction on metals were 26% off, mostly too low, which misses (rev-vdW-DF2 was 26% off, mostly too low, and misses). The 14 free-energy barriers to a layer's decomposition on metals were 51% off, mostly too high, which misses, and is no better than guessing one value for all (rev-vdW-DF2 was 50% off, and misses). The worst was four times too high, in a perfect layer that left its fragments no free site, and 3 more layers gave no value. The 10 chances that a precursor reacts at a collision were 4.2 decades off, too high in 8, which misses, and is no better than guessing one value for all (rev-vdW-DF2 was 4.0 decades off, too high in 8, and misses). About half of those references are our estimates from the dose that saturates a face, whereas the calculation is for its best site. The 12 chances that H₂ or CH₄ reacts at a collision with a metal were 1.6 decades off, too high in 12, which passes (rev-vdW-DF2 was 1.0 decades off, too high in 10, and passes). The 43 full layers' densities were 27% off, which misses. On metals the outcome was right for 42 of 43 molecules that react on heating, and 18 of 27 that leave whole, which misses. Another 5 of its slowest cases hadn't ended. No rate was checked for a precursor of Mo, Ru or Hf, on a native oxide, or for any precursor on a layer. The SiOCH slab may not be in its lowest form. ", "definitions": "Energies are electronic ones, in eV, with no zero-point term. A binding energy, a top and a reaction energy count from the surface and the molecule apart, and are negative where they lie lower. A reaction's top is its highest saddle, or what stands in for one, and its products may lie higher still. Its barrier is that top above the whole molecule's bound state, as it's given. No barrier was searched between that state and the gas or a path's start, so the desorption barrier is taken as the binding's size. A reaction's values are those of the site where its path was followed, and its product may lie lower at another. A table of the fastest reaction's rates takes each method's own fastest at each temperature. But on a layer each reaction's way in from the gas was followed too, and gives the top where it's the harder step. A layer's loss counts from the intact layer, with any co-reactant apart. It's that of one of the better-held molecules, so a weaker one may go sooner, and the last ones later. A method that has no value for it is given r²SCAN+rVV10's in the fates. Those and the uptakes are a freshly dosed layer's, before any co-reactant. A star marks what is bound to the surface, and ·H a molecule or ligand that has taken up a hydrogen.", "rates": {"about": "Rates are by transition-state theory, from each named method's energies on r²SCAN+rVV10's structures, with a value for each temperature. The spread is the range of the methods' logarithms. rev-vdW-DF2 and optB88-vdW are close kin, so their agreement shows little. Gases are ideal, with their translation, rigid rotation, symmetry number and spin. Calculated vibrations are r²SCAN+rVV10's harmonic ones, of the whole molecule and of the surface's light atoms that it engages. A small imaginary one counts as real, and any under 50 cm⁻¹ is raised to that. Estimated vibrations come from a rule of ours, which turns a gas's rigid motions into soft vibrations and is fitted to calculated ones, so their prefactors are only typical ones. On 919 calculated states, most of them outside that fit, it misses the free energy's thermal part by 12% on average (about 13-fold in a rate at 280 °C), and by far more with bulky ligands, so it's shifted to match a like calculated state where there is one. For a bulky precursor that is bonded or reacting on an insulator's layer, that shift instead comes from fits of ours to how tightly its structure is held, made on about 4,000 calculated states. With each face left out in turn, they miss those states' thermal part by 5% on average (about threefold in a rate at 250 °C). They're less sure in the most crowded states, and at a top that is no saddle. On a conductor's layer the same fits are used, and are less sure, since they were made on insulators. They're corrected there by half of their mean miss on the clean face, for that precursor or else for others. Every site is taken to cover 0.2 nm², to match the calculated one, to ignore its neighbours and to trap each molecule that strikes it while it's empty. Desorption follows from that by detailed balance. “At once” marks a constant over kT/h, about 10¹³ s⁻¹, where this theory fails and no spread is given. A reaction's rate is how fast an unreacted site is converted for good, if that were its only reaction. A product can fall back until its by-product leaves, or until a further step uses it up, which is assumed to take a second. Only the time that a site spends unreacted is counted, so a rate can exceed that step's. A layer's group that leaves as a molecule counts as lost only once it's in the gas. An H atom that splits off an arriving molecule on a metal is assumed not to return. The rate includes the wait for a molecule, so it can't exceed the collisions, and methods that all reach that limit may still differ on the barrier. Tunnelling, other conformers and a weakly bound molecule's free gliding are left out, so the spread isn't the whole error. These are single steps on an ideal face, and not rates of growth.", "celsius": [150, 250, 350], "pressures_Pa": {"precursor": 10, "inhibitor": 100, "co-reactant": 100}}, "surfaces": {"Cu(111)": {"is": "bare Cu(111)", "work_function_eV": {"r²SCAN+rVV10": 4.94}}, "SiOCH": {"is": "methylated amorphous SiO₂ (a model of SiOCH), with 2.8 Si–CH₃ and 1.4 OH per nm²", "note": "This is one patch of 1.5 nm² of one glass, whose sites differ from each other and from other patches'. It has strained small rings, and hollows about 5 Å deep. Its methyls are all on top, where a real low-k film also has them inside, and often pores.", "slab's_band_edges_from_the_vacuum_eV": {"r²SCAN+rVV10": {"highest_filled": -7.73, "lowest_empty": -1.43}, "HSE06-D3(BJ)": {"highest_filled": -8.57, "lowest_empty": -1.24}}}}, "precursor_on_the_clean_surfaces": {"SiOCH": {"whole_molecule": {"held_by": "no bond or hydrogen bond, going by distances", "shortest_distances_Å": {"its Co to the face's H": 2.62}, "bader_charge_of_the_bound_molecule_e": 0.02, "binding_energy_eV": {"r²SCAN+rVV10": -0.75, "rev-vdW-DF2": -0.66, "optB88-vdW": -0.97, "HSE06-D3(BJ)": -0.85, "ωB97M-V": -0.82, "spread": "0.31 eV (41%)"}, "vibrations": "calculated", "desorption": {"log10_prefactor_per_second_at_250_C": 18.5, "log10_rate_constant_per_second": {"r²SCAN+rVV10": [10.8, 12.3, "at once"], "rev-vdW-DF2": [12.0, "at once", "at once"], "optB88-vdW": [8.2, 10.2, 11.5], "HSE06-D3(BJ)": [9.7, 11.4, 12.5], "ωB97M-V": [10.1, 11.7, 12.8], "spread": [3.8, null, null]}}}, "fastest_reaction_by_r²SCAN+rVV10_at_250_C": {"equation": "CCTBA → Co₂(CO)₅(C₆H₁₀)* + CO", "doubts": ["Some of these results are doubtful; see the notes after them."], "sort": "loss of its CO to the gas", "lengths_at_its_top_Å": {"Co–C, parting": 5.4, "Co–O, forming": 2.67}, "reaction_energy_with_the_by_product_in_the_gas_eV": {"r²SCAN+rVV10": 0.89, "rev-vdW-DF2": 0.95, "optB88-vdW": 0.61, "HSE06-D3(BJ)": 0.47, "ωB97M-V": 0.23, "spread": "0.72 eV (81%)"}, "vibrations": "calculated and estimated", "log10_prefactor_per_second_at_250_C": 11.4, "notes_on_the_results": {"doubts": ["A constrained structure stands in for its transition state, so its rate is rough."]}}, "other_reactions": [{"equation": "O–H* + CCTBA → O–Co₂(CO)₆(C₆H₁₀·H)*", "doubts": ["Its top is the highest structure on the lowest way through all that DFT's search calculated, and may be no true saddle."], "r²SCAN+rVV10": {"reaction_energy_eV": 0.18}, "notes_on_the_results": {"doubts": ["At 250 °C its product mostly falls back."]}}]}}, "inhibitor_on_the_clean_surfaces": {"Cu(111)": {"cell": "0.88 nm², 64 atoms before the gas, 4×4 k-points and 510 eV", "whole_molecule": {"held_by": "1 bond between its N and the face's Cu", "shortest_distances_Å": {"its N to the face's Cu": 2.21}, "bader_charge_of_the_bound_molecule_e": 0.06, "binding_energy_eV": {"r²SCAN+rVV10": -1.18, "rev-vdW-DF2": -0.86, "optB88-vdW": -0.96, "spread": "0.32 eV (27%)"}, "vibrations": "calculated", "desorption": {"log10_prefactor_per_second_at_250_C": 17.2, "log10_rate_constant_per_second": {"r²SCAN+rVV10": [4.3, 6.8, 8.4], "rev-vdW-DF2": [8.1, 9.8, 11.0], "optB88-vdW": [6.9, 8.9, 10.2], "spread": [3.8, 3.0, 2.6]}}}, "fastest_reaction_by_r²SCAN+rVV10_at_250_C": {"equation": "aniline → NHPh* + H*, by N–H scission", "doubts": ["Some of these results are doubtful; see the notes after them."], "sort": "scission of its N–H bond", "lengths_at_its_top_Å": {"N–H, parting": 1.62}, "bader_charge_of_the_gas's_atoms_at_its_end_e": -0.78, "vibrations": "calculated", "log10_prefactor_per_second_at_250_C": 12.5, "notes_on_the_results": {"doubts": ["By r²SCAN+rVV10 at 250 °C its H could return within a second, so its rate holds only if that H is carried off.", "Its reaction energy is that of a lower form of the product, to which no way was calculated."]}}, "other_reactions": [{"equation": "aniline → C₆H₆N* + H*, by C–H scission"}]}, "SiOCH": {"whole_molecule": {"held_by": "1 hydrogen bond between its N and the face's H and 1 hydrogen bond between its H and the face's O", "shortest_distances_Å": {"its N to the face's H": 1.87, "its H to the face's O": 2.24}, "bader_charge_of_the_bound_molecule_e": 0.06, "binding_energy_eV": {"r²SCAN+rVV10": -0.93, "rev-vdW-DF2": -0.91, "optB88-vdW": -1.13, "HSE06-D3(BJ)": -1.05, "ωB97M-V": -0.98, "spread": "0.22 eV (24%)"}, "vibrations": "calculated", "desorption": {"log10_prefactor_per_second_at_250_C": 17.6, "log10_rate_constant_per_second": {"r²SCAN+rVV10": [7.8, 9.7, 10.9], "rev-vdW-DF2": [8.1, 9.9], "optB88-vdW": [5.4, 7.8, 9.3], "HSE06-D3(BJ)": [6.3, 8.5, 9.9], "ωB97M-V": [7.2, 9.2, 10.5]}}}, "fastest_reaction_by_r²SCAN+rVV10_at_250_C": {"equation": "aniline → NHPh* + H*, by N–H scission, opening one of the face's Si–O bonds", "doubts": ["Some of these results are doubtful; see the notes after them."], "sort": "scission of its N–H bond", "lengths_at_its_top_Å": {"N–H, parting": 1.48, "O–Si, parting": 1.95, "H–O, forming": 1.08, "N–Si, forming": 1.84}, "bader_charge_of_the_gas's_atoms_at_its_end_e": -0.11, "vibrations": "calculated", "log10_prefactor_per_second_at_250_C": 12.2, "notes_on_the_results": {"doubts": ["By r²SCAN+rVV10 at 250 °C its product mostly falls back, so its rate rests on the assumed further step, and would be higher if that is quicker."]}}, "other_reactions": [{"equation": "OH* + aniline → NHPh* + H₂O", "r²SCAN+rVV10": {"reaction_energy_with_the_by_product_in_the_gas_eV": 0.24}}]}}, "inhibitor_layers": {"Cu(111)": {"form": "a layer of C₆H₆N from aniline, held by N–Cu bonds (aniline → C₆H₆N* + ½ H₂)", "height_Å": 6.4, "bonds_to_the_face": {"N–Cu": {"for_each_molecule": 2.0, "mean_Å": 2.04}}, "share_of_the_face_hidden_from_above": 1.0, "widest_opening_from_above_Å": 0.1, "widest_opening_with_one_missing_Å": 1.8, "energy_of_adding_the_first_eV": {"r²SCAN+rVV10": -0.46, "rev-vdW-DF2": -0.1, "optB88-vdW": -0.18, "spread": "0.36 eV (78%)"}, "notes_on_the_results": {"doubts": ["At 200 °C, with the inhibitor at 100 Pa and what it gives off at 0.1 Pa, this layer's free energy is about 1.2 eV a cell above that of the clean face, by r²SCAN+rVV10 and a lone molecule's thermal terms. So it would fill only with more of the inhibitor, or less of that gas."]}}, "SiOCH": {"form": "a layer of C₆H₆N and H from aniline, held by N–Si bonds, in which each molecule has opened one of the face's own bonds (aniline → C₆H₆N* + H*)", "doubts": ["Some of these results are doubtful; see the notes after them."], "height_Å": 5.3, "bonds_to_the_face": {"N–Si": {"for_each_molecule": 1.0, "mean_Å": 1.73}}, "hydrogen_bonds": {"the face's O–H to its N": {"for_each_molecule": 0.2, "mean_Å": 1.81}}, "share_of_the_face_hidden_from_above": 0.88, "widest_opening_from_above_Å": 2.2, "widest_opening_with_one_missing_Å": 3.1, "face's_protons_left_in_the_cell": {"O–H": 8}, "energy_of_adding_the_first_eV": {"r²SCAN+rVV10": -0.95, "rev-vdW-DF2": -0.88, "optB88-vdW": -1.04, "HSE06-D3(BJ)": -1.04, "ωB97M-V": -0.98, "spread": "0.16 eV (17%)"}, "notes_on_the_results": {"doubts": ["By r²SCAN+rVV10 this form wouldn't be taken up in 100 s at 100 Pa and then stay for a second, between 100 and 300 °C, so the layer may not form.", "Its first molecule's energy is -0.95 eV in r²SCAN+rVV10, where the separate calculation of its reactions on the clean face gave -0.54, at another site or in another pose or cell.", "The layer with a hole lies 0.5 eV above the best packing of as many molecules, and one of its face's atoms is 3.3 Å from its place on the clean face. So the hole may be more reactive than a site that was never filled."]}}}, "precursor_on_a_full_layer": {"Cu(111)": {"note": "These take the layer as given, though r²SCAN+rVV10 doesn't show it to stay at 350 °C.", "not_searched": ["No attack on the inhibitor was searched, since none of the usual sorts suits it and this precursor.", "The clean face's reaction CCTBA → C₁₂H₉Co₂O₆* + H*, by C–H scission wasn't searched here.", "The products of scission of its Co–C₆H₁₀ bond didn't keep their bonds as DFT relaxed them."], "whole_molecule": {"held_by": "no bond or hydrogen bond, going by distances", "shortest_distances_Å": {"its H to an inhibitor's H": 2.13}, "height_of_its_Co_above_the_undisturbed_layer's_highest_heavy_atom_Å": 3.9, "bader_charge_of_the_bound_molecule_e": -0.02, "binding_energy_eV": {"r²SCAN+rVV10": -0.67, "rev-vdW-DF2": -0.59, "optB88-vdW": -0.89, "spread": "0.30 eV (45%)"}, "vibrations": "estimated", "desorption": {"log10_rate_constant_per_second": {"r²SCAN+rVV10": [12.2, "at once", "at once"], "rev-vdW-DF2": ["at once", "at once", "at once"], "optB88-vdW": [9.6, 11.4, 12.6]}}}}, "SiOCH": "It wasn't calculated, since this layer isn't shown to stay at any of these temperatures, by any of the methods."}, "precursor_on_a_layer_with_one_molecule_missing": {"Cu(111)": {"note": "These take the layer as given, though r²SCAN+rVV10 doesn't show it to stay at 350 °C.", "not_searched": ["No attack on the inhibitor was searched, since none of the usual sorts suits it and this precursor.", "The clean face's reaction CCTBA → C₁₂H₉Co₂O₆* + H*, by C–H scission wasn't searched here.", "The products of scission of its Co–C₆H₁₀ bond didn't keep their bonds as DFT relaxed them."], "whole_molecule": {"held_by": "no bond or hydrogen bond, going by distances", "shortest_distances_Å": {"its C to an inhibitor's H": 2.68}, "height_of_its_Co_above_the_undisturbed_layer's_highest_heavy_atom_Å": 3.8, "bader_charge_of_the_bound_molecule_e": -0.03, "binding_energy_eV": {"r²SCAN+rVV10": -0.79, "rev-vdW-DF2": -0.74, "optB88-vdW": -1.06, "spread": "0.32 eV (41%)"}, "vibrations": "estimated", "desorption": {"log10_prefactor_per_second_at_250_C": 18.9, "log10_rate_constant_per_second": {"r²SCAN+rVV10": [10.8, 12.3, "at once"], "rev-vdW-DF2": [11.5, 12.9, "at once"], "optB88-vdW": [7.6, 9.8, 11.2], "spread": [3.9, 3.1, null]}}}, "fastest_reaction_by_r²SCAN+rVV10_at_250_C": {"equation": "CCTBA → Co₂(CO)₅(C₆H₁₀)* + CO*", "doubts": ["Its way in between the inhibitors wasn't followed all the way from the gas, and may have a higher point.", "Some of these results are doubtful; see the notes after them."], "sort": "scission of its Co–CO bond", "lengths_at_its_top_Å": {"Co–C, parting": 2.47}, "vibrations": "estimated", "log10_prefactor_per_second_at_250_C": 13.6, "notes_on_the_results": {"doubts": ["By r²SCAN+rVV10 at 250 °C its product mostly falls back, so its rate rests on the assumed further step, and would be higher if that is quicker, as when its parts move apart on the metal or one of them desorbs.", "Its saddle wasn't followed down to the reactants and the products.", "Its product has a Co₂CuC₁₂H₁₀O₆ with no bond to the face or the layer. Whether that would stay wasn't calculated.", "The search drew one of the face's own Cu atoms 8.2 Å up, and the energies include that. No barrier to that was calculated.", "The search drew one of the face's own Cu atoms 9.0 Å up in the products, and the energies include that. No barrier to that was calculated."]}}}, "SiOCH": "It wasn't calculated, since this layer isn't shown to stay at any of these temperatures, by any of the methods."}, "run_times": {"about": "Measured hours of all the calculations that this pair draws on, most of which other records share. A card is a GPU.", "programs": ["dft", "dft", "PET-MAD-S 1.6.0", "dft-python", "simple-dftd3 1.7"], "r²SCAN+rVV10": {"core_hours": 3284.35}, "rev-vdW-DF2": {"core_hours": 349.54}, "optB88-vdW": {"core_hours": 373.07}, "HSE06-D3(BJ)": {"core_hours": 37.64, "card_hours": 0.08}, "ωB97M-V": {"core_hours": 371.72, "card_hours": 0.16}, "searches, and other runs": {"core_hours": 1033.17, "card_hours": 0.29}}}